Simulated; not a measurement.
{"series": "Hyperfine couplings: oxygen vacancies in amorphous Ga–Zn oxide (Ga:Zn = 2:1)", "what_changes": "the site", "about": "These values are gathered from the members' own records, and the series may have further members that aren't given here. A pair of members is compared in the methods that have both. The methods disagree on it if two put it in opposite orders, each by more than any stated margin, and it's otherwise too close to tell if one is within that margin. Signs are counted likewise. A percentage is null where the mean size is within the margin. Agreement between methods doesn't show that they're right.", "quantities": [{"quantity": "the standard deviation of the whole ESR pattern at charge +1, in mT", "methods_and_checks": ["Plane-wave PAW DFT in VASP 6.6.1, with the potentials In_d, Ga_d_GW, Zn, O and H, at 450 eV, in a periodic amorphous cell of about 72 metal atoms, made self-consistent at the one k-point (¼, ¼, ¼). Each run begins with a rough one in PBEsol, which in a charged cell gives a BRMIX warning, as it starts from neutral atoms. Every run is a single point at a structure that r²SCAN relaxed in our DFT code, in a cell that a learned potential had quenched. A defect's structure is a minimum from a search about one site. It needn't be the lowest there, nor its charge the stable one. The cell has one defect for about 100 O, and a uniform background cancels any charge. Its O are matched to the perfect film's by the least movement, which also names any vacant site, and a distance from the defect is from the nearest of that site and its H. r²SCAN and LAK are meta-GGAs, and HSE06 is a screened hybrid. A hyperfine coupling, as ESR or ENDOR sees it, is between the cell's one unpaired electron and a nucleus, with the atoms at rest, scalar relativity and no spin–orbit coupling. It has an isotropic (Fermi contact) part and a dipolar one, and its principal values include both. The core's polarisation is included for O, and left out for the metals. The nuclear g-factors are 5.586 for ¹H, −0.758 for ¹⁷O, 1.231 for ¹¹⁵In, 1.344 for ⁶⁹Ga and 0.350 for ⁶⁷Zn, from PySCF's table. An atom's spin is that within its own sphere, so the atoms' spins add up to less than one, and H's small sphere holds only about 37% of a neutral H atom's. The spread is the share of the atoms over which the spin lies, by the participation ratio of their spins' sizes. The pattern's standard deviation is that in field of all the ESR lines together, resolved splittings included, from the couplings of all the cell's In, Ga and H, taken as those isotopes, over all directions, at a g of 2 and in a much greater field. It isn't one line's width, and where one nucleus gives most of it, ESR may see separate lines. In, Ga and Zn count as bonded to O within 2.65, 2.35 and 2.5 Å, and to H within 2.45, 2.2 and 2.25, and H to O within 1.3. Such a form is almost never the stable one, and many sites have none. Of about 2,100, 99% lay over the mean of the two neighbouring charges in HSE06, and a neutral H atom by 1.7 to 3.2 eV. In eight small radicals in r²SCAN, each element's largest principal values were on average within 3% of those of PySCF with all electrons. In another, whose spin lies in a p orbital of O, r²SCAN's isotropic part there was 50% too large, and HSE06's 4%. At a Zn with spin in its d shell, the core's term that is left out can exceed the isotropic coupling. In six defects' cells in r²SCAN, four k-points moved the largest isotropic coupling by at most 3%, though in three the gap closed, so a larger cell, which wasn't tried, might not hold the electron so. LAK's and HSE06's values are at r²SCAN's structure, and would differ at their own. No second code has repeated a film. Against the largest principal values at ten nuclei, of interstitial Zn in ZnSe, H in CaF₂, muonium in MgO and the radicals ZnH, GaO and InO, HSE06's median miss was 5%, with eight within 30%, which passes our bars of 15% and three quarters. r²SCAN's was 5%, and LAK's 6%. But the only Ga and In among them, in GaO and InO, were 46 and 68% too small in HSE06, 30 and 44% in r²SCAN, and 10 and 12% in LAK. We found no measured coupling of a vacancy, or in a film."], "members": [{"member": "cell 1, site 101", "r²SCAN": 134.1, "LAK": 137.2, "HSE06": 137.9}, {"member": "cell 1, site 114", "r²SCAN": 71.0, "LAK": 69.4, "HSE06": 70.5}, {"member": "cell 1, site 127", "r²SCAN": 68.8, "LAK": 70.0, "HSE06": 69.1}, {"member": "cell 1, site 96", "r²SCAN": 114.0, "LAK": 119.5, "HSE06": 119.9}, {"member": "cell 2, site 126", "r²SCAN": 121.5, "LAK": 127.0, "HSE06": 124.3}, {"member": "cell 2, site 149", "r²SCAN": 71.8, "LAK": 73.5, "HSE06": 74.8}, {"member": "cell 2, site 87", "r²SCAN": 26.0, "LAK": 25.6, "HSE06": 28.6}, {"member": "cell 3, site 101", "r²SCAN": 87.8, "LAK": 89.9, "HSE06": 89.3}, {"member": "cell 3, site 103", "r²SCAN": 103.1, "LAK": 107.7, "HSE06": 105.5}, {"member": "cell 3, site 167", "note": "Its form lies over another that a wider search found at its site.", "r²SCAN": 52.4, "LAK": 53.4, "HSE06": 53.1}, {"member": "cell 3, site 167, from a later search", "note": "Its form is shallow in r²SCAN, and may ionise in a larger cell.", "r²SCAN": 59.7, "LAK": 59.0, "HSE06": 63.3}, {"member": "cell 3, site 93", "r²SCAN": 86.6, "LAK": 90.0, "HSE06": 89.2}, {"member": "cell 4, site 103", "r²SCAN": 70.5, "LAK": 70.8, "HSE06": 71.9}, {"member": "cell 4, site 104", "note": "Its form is shallow in r²SCAN, and may ionise in a larger cell.", "r²SCAN": 114.1, "LAK": 118.4, "HSE06": 123.2}, {"member": "cell 4, site 160", "r²SCAN": 52.6, "LAK": 52.3, "HSE06": 53.2}, {"member": "cell 4, site 161", "r²SCAN": 109.9, "LAK": 114.1, "HSE06": 112.2}, {"member": "cell 5, site 118", "r²SCAN": 55.6, "LAK": 54.8, "HSE06": 55.4}, {"member": "cell 5, site 133", "r²SCAN": 128.3, "LAK": 132.1, "HSE06": 132.3}, {"member": "cell 5, site 152", "r²SCAN": 49.8, "LAK": 50.5, "HSE06": 50.8}, {"member": "cell 5, site 164", "note": "Its form lies over another that a wider search found at its site.", "r²SCAN": 61.7, "LAK": 62.1, "HSE06": 61.0}, {"member": "cell 5, site 164, from a later search", "r²SCAN": 99.4, "LAK": 103.4, "HSE06": 101.1}, {"member": "cell 6, site 108", "r²SCAN": 71.7, "LAK": 72.3, "HSE06": 73.2}, {"member": "cell 6, site 112", "r²SCAN": 57.1, "LAK": 57.5, "HSE06": 59.1}, {"member": "cell 6, site 79", "r²SCAN": 77.1, "LAK": 77.6, "HSE06": 79.4}, {"member": "cell 6, site 94", "r²SCAN": 59.4, "LAK": 61.0, "HSE06": 62.3}, {"member": "cell 7, site 112", "r²SCAN": 53.3, "LAK": 52.4, "HSE06": 55.7}, {"member": "cell 7, site 136", "r²SCAN": 125.3, "LAK": 130.0, "HSE06": 129.5}, {"member": "cell 7, site 140", "r²SCAN": 97.1, "LAK": 98.2, "HSE06": 98.1}, {"member": "cell 7, site 88", "r²SCAN": 92.8, "LAK": 96.1, "HSE06": 95.4}, {"member": "cell 8, site 138", "r²SCAN": 4.7, "LAK": 3.4, "HSE06": 3.7}, {"member": "cell 8, site 148", "r²SCAN": 87.8, "LAK": 91.1, "HSE06": 90.1}, {"member": "cell 8, site 160", "r²SCAN": 90.1, "LAK": 90.1, "HSE06": 93.5}, {"member": "cell 8, site 77", "r²SCAN": 111.3, "LAK": 113.1, "HSE06": 114.6}], "agreement": {"margin": 1.0, "all methods": {"on_each_member's_sign": {"agree": 33, "disagree": 0}, "on_each_pair's_order": {"agree": 507, "disagree": 3, "too_close_to_tell": 18}}, "LAK against r²SCAN": {"on_each_member's_sign": {"agree": 33, "disagree": 0}, "on_each_pair's_order": {"agree": 511, "disagree": 0, "too_close_to_tell": 17}, "mean_difference": 1.73, "mean_absolute_difference_as_percent_of_the_mean_size": 2.6, "mean_absolute_difference_in_changes_between_members_as_percent_of_their_mean_size": 7.0}, "HSE06 against r²SCAN": {"on_each_member's_sign": {"agree": 33, "disagree": 0}, "on_each_pair's_order": {"agree": 513, "disagree": 2, "too_close_to_tell": 13}, "mean_difference": 2.27, "mean_absolute_difference_as_percent_of_the_mean_size": 3.0, "mean_absolute_difference_in_changes_between_members_as_percent_of_their_mean_size": 6.0}}}, {"quantity": "⁶⁹Ga's isotropic coupling at the metal with the most spin at charge +1, in MHz", "methods_and_checks": ["Plane-wave PAW DFT in VASP 6.6.1, with the potentials In_d, Ga_d_GW, Zn, O and H, at 450 eV, in a periodic amorphous cell of about 72 metal atoms, made self-consistent at the one k-point (¼, ¼, ¼). Each run begins with a rough one in PBEsol, which in a charged cell gives a BRMIX warning, as it starts from neutral atoms. Every run is a single point at a structure that r²SCAN relaxed in our DFT code, in a cell that a learned potential had quenched. A defect's structure is a minimum from a search about one site. It needn't be the lowest there, nor its charge the stable one. The cell has one defect for about 100 O, and a uniform background cancels any charge. Its O are matched to the perfect film's by the least movement, which also names any vacant site, and a distance from the defect is from the nearest of that site and its H. r²SCAN and LAK are meta-GGAs, and HSE06 is a screened hybrid. A hyperfine coupling, as ESR or ENDOR sees it, is between the cell's one unpaired electron and a nucleus, with the atoms at rest, scalar relativity and no spin–orbit coupling. It has an isotropic (Fermi contact) part and a dipolar one, and its principal values include both. The core's polarisation is included for O, and left out for the metals. The nuclear g-factors are 5.586 for ¹H, −0.758 for ¹⁷O, 1.231 for ¹¹⁵In, 1.344 for ⁶⁹Ga and 0.350 for ⁶⁷Zn, from PySCF's table. An atom's spin is that within its own sphere, so the atoms' spins add up to less than one, and H's small sphere holds only about 37% of a neutral H atom's. The spread is the share of the atoms over which the spin lies, by the participation ratio of their spins' sizes. The pattern's standard deviation is that in field of all the ESR lines together, resolved splittings included, from the couplings of all the cell's In, Ga and H, taken as those isotopes, over all directions, at a g of 2 and in a much greater field. It isn't one line's width, and where one nucleus gives most of it, ESR may see separate lines. In, Ga and Zn count as bonded to O within 2.65, 2.35 and 2.5 Å, and to H within 2.45, 2.2 and 2.25, and H to O within 1.3. Such a form is almost never the stable one, and many sites have none. Of about 2,100, 99% lay over the mean of the two neighbouring charges in HSE06, and a neutral H atom by 1.7 to 3.2 eV. In eight small radicals in r²SCAN, each element's largest principal values were on average within 3% of those of PySCF with all electrons. In another, whose spin lies in a p orbital of O, r²SCAN's isotropic part there was 50% too large, and HSE06's 4%. At a Zn with spin in its d shell, the core's term that is left out can exceed the isotropic coupling. In six defects' cells in r²SCAN, four k-points moved the largest isotropic coupling by at most 3%, though in three the gap closed, so a larger cell, which wasn't tried, might not hold the electron so. LAK's and HSE06's values are at r²SCAN's structure, and would differ at their own. No second code has repeated a film. Against the largest principal values at ten nuclei, of interstitial Zn in ZnSe, H in CaF₂, muonium in MgO and the radicals ZnH, GaO and InO, HSE06's median miss was 5%, with eight within 30%, which passes our bars of 15% and three quarters. r²SCAN's was 5%, and LAK's 6%. But the only Ga and In among them, in GaO and InO, were 46 and 68% too small in HSE06, 30 and 44% in r²SCAN, and 10 and 12% in LAK. We found no measured coupling of a vacancy, or in a film."], "members": [{"member": "cell 1, site 101, Ga 42 (3 O)", "r²SCAN": 3353.0, "LAK": 3433.0, "HSE06": 3450.0}, {"member": "cell 1, site 114, Ga 45 (4 O)", "r²SCAN": 1368.0, "LAK": 1339.0, "HSE06": 1376.0}, {"member": "cell 1, site 127, Ga 7 (3 O)", "r²SCAN": 1647.0, "LAK": 1685.0, "HSE06": 1654.0}, {"member": "cell 1, site 96, Ga 17 (3 O)", "r²SCAN": 2852.0, "LAK": 2989.0, "HSE06": 3000.0}, {"member": "cell 2, site 126, Ga 8 (3 O)", "r²SCAN": 3040.0, "LAK": 3176.0, "HSE06": 3110.0}, {"member": "cell 2, site 149, Ga 7 (3 O)", "r²SCAN": 1789.0, "LAK": 1833.0, "HSE06": 1864.0}, {"member": "cell 3, site 101, Ga 7 (3 O)", "r²SCAN": 2179.0, "LAK": 2233.0, "HSE06": 2216.0}, {"member": "cell 3, site 103, Ga 6 (3 O)", "r²SCAN": 2579.0, "LAK": 2695.0, "HSE06": 2638.0}, {"member": "cell 3, site 167, Ga 14 (3 O)", "note": "Its form lies over another that a wider search found at its site.", "r²SCAN": 1287.0, "LAK": 1319.0, "HSE06": 1304.0}, {"member": "cell 3, site 167, from a later search, Ga 26 (4 O)", "note": "Its form is shallow in r²SCAN, and may ionise in a larger cell.", "r²SCAN": 1369.0, "LAK": 1364.0, "HSE06": 1469.0}, {"member": "cell 3, site 93, Ga 40 (3 O)", "r²SCAN": 2164.0, "LAK": 2250.0, "HSE06": 2231.0}, {"member": "cell 4, site 103, Ga 11 (3 O)", "r²SCAN": 1545.0, "LAK": 1557.0, "HSE06": 1570.0}, {"member": "cell 4, site 104, Ga 34 (4 O)", "note": "Its form is shallow in r²SCAN, and may ionise in a larger cell.", "r²SCAN": 2853.0, "LAK": 2962.0, "HSE06": 3081.0}, {"member": "cell 4, site 160, Ga 5 (3 O)", "r²SCAN": 958.0, "LAK": 959.0, "HSE06": 967.0}, {"member": "cell 4, site 161, Ga 42 (3 O)", "r²SCAN": 2748.0, "LAK": 2854.0, "HSE06": 2806.0}, {"member": "cell 5, site 118, Ga 33 (3 O)", "r²SCAN": 1121.0, "LAK": 1112.0, "HSE06": 1141.0}, {"member": "cell 5, site 133, Ga 23 (3 O)", "r²SCAN": 3208.0, "LAK": 3303.0, "HSE06": 3310.0}, {"member": "cell 5, site 152, Ga 10 (3 O)", "r²SCAN": 1193.0, "LAK": 1221.0, "HSE06": 1222.0}, {"member": "cell 5, site 164, Ga 15 (3 O)", "note": "Its form lies over another that a wider search found at its site.", "r²SCAN": 1479.0, "LAK": 1501.0, "HSE06": 1472.0}, {"member": "cell 5, site 164, from a later search, Ga 15 (3 O)", "r²SCAN": 2485.0, "LAK": 2584.0, "HSE06": 2528.0}, {"member": "cell 6, site 108, Ga 9 (3 O)", "r²SCAN": 1790.0, "LAK": 1807.0, "HSE06": 1828.0}, {"member": "cell 6, site 112, Ga 29 (3 O)", "r²SCAN": 1066.0, "LAK": 1085.0, "HSE06": 1117.0}, {"member": "cell 6, site 79, Ga 24 (3 O)", "r²SCAN": 1323.0, "LAK": 1335.0, "HSE06": 1358.0}, {"member": "cell 6, site 94, Ga 21 (3 O)", "r²SCAN": 1483.0, "LAK": 1524.0, "HSE06": 1554.0}, {"member": "cell 7, site 112, Ga 41 (4 O)", "r²SCAN": 1323.0, "LAK": 1303.0, "HSE06": 1387.0}, {"member": "cell 7, site 136, Ga 24 (3 O)", "r²SCAN": 3135.0, "LAK": 3253.0, "HSE06": 3239.0}, {"member": "cell 7, site 140, Ga 45 (3 O)", "r²SCAN": 2415.0, "LAK": 2447.0, "HSE06": 2442.0}, {"member": "cell 7, site 88, Ga 29 (3 O)", "r²SCAN": 2321.0, "LAK": 2404.0, "HSE06": 2386.0}, {"member": "cell 8, site 148, Ga 32 (3 O)", "r²SCAN": 2192.0, "LAK": 2276.0, "HSE06": 2250.0}, {"member": "cell 8, site 160, Ga 33 (4 O)", "r²SCAN": 2251.0, "LAK": 2251.0, "HSE06": 2337.0}, {"member": "cell 8, site 77, Ga 22 (3 O)", "r²SCAN": 2771.0, "LAK": 2819.0, "HSE06": 2857.0}], "agreement": {"margin": 10.0, "all methods": {"on_each_member's_sign": {"agree": 31, "disagree": 0}, "on_each_pair's_order": {"agree": 452, "disagree": 7, "too_close_to_tell": 6}}, "LAK against r²SCAN": {"on_each_member's_sign": {"agree": 31, "disagree": 0}, "on_each_pair's_order": {"agree": 454, "disagree": 4, "too_close_to_tell": 7}, "mean_difference": 51.2, "mean_absolute_difference_as_percent_of_the_mean_size": 2.7, "mean_absolute_difference_in_changes_between_members_as_percent_of_their_mean_size": 6.6}, "HSE06 against r²SCAN": {"on_each_member's_sign": {"agree": 31, "disagree": 0}, "on_each_pair's_order": {"agree": 457, "disagree": 2, "too_close_to_tell": 6}, "mean_difference": 60.5, "mean_absolute_difference_as_percent_of_the_mean_size": 3.0, "mean_absolute_difference_in_changes_between_members_as_percent_of_their_mean_size": 5.9}}}, {"quantity": "⁶⁷Zn's isotropic coupling at the metal with the most spin at charge +1, in MHz", "methods_and_checks": ["Plane-wave PAW DFT in VASP 6.6.1, with the potentials In_d, Ga_d_GW, Zn, O and H, at 450 eV, in a periodic amorphous cell of about 72 metal atoms, made self-consistent at the one k-point (¼, ¼, ¼). Each run begins with a rough one in PBEsol, which in a charged cell gives a BRMIX warning, as it starts from neutral atoms. Every run is a single point at a structure that r²SCAN relaxed in our DFT code, in a cell that a learned potential had quenched. A defect's structure is a minimum from a search about one site. It needn't be the lowest there, nor its charge the stable one. The cell has one defect for about 100 O, and a uniform background cancels any charge. Its O are matched to the perfect film's by the least movement, which also names any vacant site, and a distance from the defect is from the nearest of that site and its H. r²SCAN and LAK are meta-GGAs, and HSE06 is a screened hybrid. A hyperfine coupling, as ESR or ENDOR sees it, is between the cell's one unpaired electron and a nucleus, with the atoms at rest, scalar relativity and no spin–orbit coupling. It has an isotropic (Fermi contact) part and a dipolar one, and its principal values include both. The core's polarisation is included for O, and left out for the metals. The nuclear g-factors are 5.586 for ¹H, −0.758 for ¹⁷O, 1.231 for ¹¹⁵In, 1.344 for ⁶⁹Ga and 0.350 for ⁶⁷Zn, from PySCF's table. An atom's spin is that within its own sphere, so the atoms' spins add up to less than one, and H's small sphere holds only about 37% of a neutral H atom's. The spread is the share of the atoms over which the spin lies, by the participation ratio of their spins' sizes. The pattern's standard deviation is that in field of all the ESR lines together, resolved splittings included, from the couplings of all the cell's In, Ga and H, taken as those isotopes, over all directions, at a g of 2 and in a much greater field. It isn't one line's width, and where one nucleus gives most of it, ESR may see separate lines. In, Ga and Zn count as bonded to O within 2.65, 2.35 and 2.5 Å, and to H within 2.45, 2.2 and 2.25, and H to O within 1.3. Such a form is almost never the stable one, and many sites have none. Of about 2,100, 99% lay over the mean of the two neighbouring charges in HSE06, and a neutral H atom by 1.7 to 3.2 eV. In eight small radicals in r²SCAN, each element's largest principal values were on average within 3% of those of PySCF with all electrons. In another, whose spin lies in a p orbital of O, r²SCAN's isotropic part there was 50% too large, and HSE06's 4%. At a Zn with spin in its d shell, the core's term that is left out can exceed the isotropic coupling. In six defects' cells in r²SCAN, four k-points moved the largest isotropic coupling by at most 3%, though in three the gap closed, so a larger cell, which wasn't tried, might not hold the electron so. LAK's and HSE06's values are at r²SCAN's structure, and would differ at their own. No second code has repeated a film. Against the largest principal values at ten nuclei, of interstitial Zn in ZnSe, H in CaF₂, muonium in MgO and the radicals ZnH, GaO and InO, HSE06's median miss was 5%, with eight within 30%, which passes our bars of 15% and three quarters. r²SCAN's was 5%, and LAK's 6%. But the only Ga and In among them, in GaO and InO, were 46 and 68% too small in HSE06, 30 and 44% in r²SCAN, and 10 and 12% in LAK. We found no measured coupling of a vacancy, or in a film."], "members": [{"member": "cell 2, site 87, Zn 53 (2 O)", "r²SCAN": 381.0, "LAK": 389.0, "HSE06": 399.0}, {"member": "cell 8, site 138, Zn 68 (3 O)", "r²SCAN": 466.0, "LAK": 467.0, "HSE06": 480.0}], "agreement": {"margin": 10.0, "all methods": {"on_each_member's_sign": {"agree": 2, "disagree": 0}, "on_each_pair's_order": {"agree": 1, "disagree": 0}}, "LAK against r²SCAN": {"on_each_member's_sign": {"agree": 2, "disagree": 0}, "on_each_pair's_order": {"agree": 1, "disagree": 0}, "mean_difference": 4.5, "mean_absolute_difference_as_percent_of_the_mean_size": 1.1, "mean_absolute_difference_in_changes_between_members_as_percent_of_their_mean_size": 8.2}, "HSE06 against r²SCAN": {"on_each_member's_sign": {"agree": 2, "disagree": 0}, "on_each_pair's_order": {"agree": 1, "disagree": 0}, "mean_difference": 16.0, "mean_absolute_difference_as_percent_of_the_mean_size": 3.8, "mean_absolute_difference_in_changes_between_members_as_percent_of_their_mean_size": 4.7}}}]}